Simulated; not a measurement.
{"formula": "C28H22N2O18Sm2", "space_group": "P-1", "property": "orbital make-up of the electronic states", "method": {"name": "r²SCAN+rVV10, with Löwdin's projections of the states", "program": "our DFT code", "known_error": "In our tests on 61 crystals, our DFT code and VASP agreed within 0.05 eV on a centre and 1 point on a share nine times in ten, but another choice of orbitals often changes a share by 10 to 60% of itself, and typically moves a centre by 0.1 eV, or by 0.3 for an early metal's d and 0.7 for a metal's p."}, "notes": ["Our DFT code projects the states on free atoms' orbitals, made orthogonal by Löwdin's method, and our own script averages over energy, so counts and shares are approximate.", "A shell's centre is the mean energy of the middle 80% of its filled states, over all its element's atoms, and its marks are the means around their 10% and 90% points. Its count includes its share of the bonds, so a formally empty shell has one too.", "Energies are from the valence-band top, and states are counted down to −12 eV. A shell may have gaps between its marks, so its centre is a mean and needn't be a level. Weight in a distant band can pull a mark far out, and the centre too.", "The shares of the highest filled and the lowest empty state are means over any states that are degenerate with them. Those within 0.3 eV can differ, since a flatter band nearby can outweigh that state.", "The rest of the states lies in shells that aren't named, such as most elements' outer s, or in no orbital, as between the atoms. Most metals' empty p shells aren't projected on, so their neighbours' counts and shares take in part of that weight.", "The d shell of Sm is wide enough to take in part of the neighbours' states, so its weight in the filled states can be too high.", "The remaining notes are on the crystal's structure and ground state.", "Sm is calculated as trivalent, with its 4f electrons held in the core, so their moment and levels are left out. Its PAW file is pslibrary's, regenerated with an added f projector that was set by agreement with VASP.", "Sm's empty 4f level may really lie below the conduction band, and narrow the gap.", "The gap in r²SCAN+rVV10 is usually too narrow, unless a real 4f level lies inside it."], "caution": "Some of these results are doubtful; see the notes after them.", "values": {"filled_shells": {"N 2p": {"electrons_per_atom": 3.3, "centre_eV": -6.88, "lower_mark_eV": -11.6, "upper_mark_eV": -1.8}, "H 1s": {"electrons_per_atom": 0.6, "centre_eV": -6.24, "lower_mark_eV": -9.8, "upper_mark_eV": -3.7}, "Sm 5d": {"electrons_per_atom": 1.2, "centre_eV": -4.23, "lower_mark_eV": -7.6, "upper_mark_eV": -1.2}, "C 2p": {"electrons_per_atom": 2.6, "centre_eV": -5.26, "lower_mark_eV": -10.1, "upper_mark_eV": -1.2}, "O 2p": {"electrons_per_atom": 4.7, "centre_eV": -3.46, "lower_mark_eV": -7.3, "upper_mark_eV": -0.9}}, "shares_within_0.3_eV_of_the_valence_band_top_percent": {"C 2p": 53, "O 2p": 32, "N 2p": 14, "Sm 5d": 1, "the rest": 1}, "shares_within_0.3_eV_of_the_conduction_band_bottom_percent": {"C 2p": 78, "O 2p": 13, "N 2p": 3, "Sm 5d": 2, "H 1s": 1, "the rest": 4}, "shares_of_the_highest_filled_state_percent": {"C 2p": 55, "O 2p": 29, "N 2p": 14, "the rest": 1}, "shares_of_the_lowest_empty_state_percent": {"C 2p": 79, "O 2p": 13, "N 2p": 2, "Sm 5d": 2, "H 1s": 1, "the rest": 4}}, "structure": {"cell": {"a": 7.218, "b": 8.42, "c": 11.875, "alpha": 74.45, "beta": 87.19, "gamma": 85.75}, "sites": [["N", "2i", 0.0102, 0.2074, 0.0659], ["H", "2i", 0.0885, 0.1143, 0.5622], ["H", "2i", 0.062, 0.1008, 0.3551], ["H", "2i", 0.1059, 0.3753, 0.8492], ["H", "2i", 0.0941, 0.305, 0.5313], ["H", "2i", 0.1387, 0.7251, 0.7969], ["H", "2i", 0.1827, 0.1319, 0.9399], ["H", "2i", 0.2072, 0.1582, 0.7176], ["H", "2i", 0.3635, 0.7515, 0.9133], ["H", "2i", 0.3937, 0.9537, 0.0837], ["H", "2i", 0.4152, 0.1343, 0.7429], ["H", "2i", 0.4283, 0.385, 0.9261], ["Sm", "2i", 0.3007, 0.6888, 0.496], ["C", "2i", 0.0217, 0.8007, 0.8186], ["C", "2i", 0.0424, 0.6273, 0.1324], ["C", "2i", 0.073, 0.4833, 0.3416], ["C", "2i", 0.0903, 0.1015, 0.2648], ["C", "2i", 0.1145, 0.7014, 0.0218], ["C", "2i", 0.1618, 0.1215, 0.0326], ["C", "2i", 0.1603, 0.5584, 0.2243], ["C", "2i", 0.2401, 0.9983, 0.235], ["C", "2i", 0.2774, 0.0229, 0.1128], ["C", "2i", 0.3058, 0.6946, -0.0004], ["C", "2i", 0.3535, 0.5572, 0.2048], ["C", "2i", 0.4066, 0.0429, 0.5148], ["C", "2i", 0.4228, 0.62, 0.0911], ["C", "2i", 0.4885, 0.4799, 0.3], ["O", "2i", 0.0178, 0.2132, 0.5733], ["O", "2i", 0.0844, 0.5714, 0.655], ["O", "2i", 0.164, 0.478, 0.4311], ["O", "2i", 0.2652, 0.9584, 0.5345], ["O", "2i", 0.2924, 0.1203, 0.7811], ["O", "2i", 0.335, 0.89, 0.3094], ["O", "2i", 0.4071, 0.1898, 0.517], ["O", "2i", 0.4284, 0.6546, 0.7011], ["O", "2i", 0.4819, 0.4464, 0.6218]], "relaxed_in": "r²SCAN+rVV10", "starting_structure": "a measured one from the Crystallography Open Database"}, "ground_state": {"method": "r²SCAN+rVV10", "program": "our DFT code", "energy_above_hull_meV_per_atom": 171, "magnetic_order_without_4f_moments": "none"}, "notes_on_the_results": {"notes": ["What a shell has below the lowest energy that is counted, as in the 2s bands of N, O and F, is left out, so its count can be short. That limit may run through a band here, so the marks and centres of N 2p and C 2p may depend on it."]}, "run_times": {"this_property": ["Our DFT code, r²SCAN+rVV10 single point with density of states (72 atoms, 36 k-points, 280-point k-mesh for the density of states): 3.8 min on 16 vCPUs (AMD EPYC)."]}}